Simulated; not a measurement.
{"formula": "Ag2HgSiTeS3", "space_group": "Cm", "property": "lattice thermal conductivity", "of": {"temperature_K": 600}, "method": {"name": "the phonons' Boltzmann equation with three-phonon, four-phonon and isotope scattering, and wave-like tunnelling between branches, on forces from r²SCAN+rVV10", "program": "The DFT code, phono3py 4.13 and FourPhonon 1.3, with our own scripts for the force constants", "known_error": "In our tests near 300 K, some in PBEsol, crystals that were too anharmonic for this method or had imaginary modes came out at 0.3 to 4 times the measured value."}, "notes": ["Te and S are ordered here on sites with like surroundings, over which a real sample may mix them at random. The conductivity is the ordered model's. Scattering by disorder is left out, so the disordered alloy's may be several times lower, above all where it mixes unlike masses.", "Wavevectors q are in the reciprocal axes of the conventional cell.", "The values leave out spin–orbit coupling.", "The remaining notes are on the crystal's structure and ground state.", "r²SCAN+rVV10 puts Cu's and Ag's filled d levels too high, so such a compound's gap is typically 0.6 to 1.1 eV too narrow, and can close."], "caution": "Some of these results are doubtful; see the notes after them.", "values": {"conductivity_W_per_m_K": null}, "structure": {"cell": {"a": 8.231, "b": 7.89, "c": 7.065, "beta": 124.13}, "sites": [["Ag", "4b", 0, 0.2003, 0], ["Hg", "2a", 0.4474, 0, 0.4881], ["Si", "2a", 0.9356, 0, 0.4558], ["Te", "2a", 0.3026, 0, 0.7521], ["S", "2a", 0.8252, 0, 0.6646], ["S", "4b", 0.3562, 0.2822, 0.2413]], "relaxed_in": "r²SCAN+rVV10", "starting_structure": "a calculated one from the Open Quantum Materials Database"}, "ground_state": {"method": "r²SCAN+rVV10", "program": "dft", "energy_above_hull_meV_per_atom": 68, "magnetic_order": "none"}, "notes_on_the_results": {"notes": ["The conductivity isn't settled, since in displacements as large as thermal motion's at 600 K the cubic forces are 32.2% of the harmonic ones, and we trust force constants of the lattice at rest only up to 30%. The fitted force constants give no imaginary phonon.", "Its phonons' widths are on average 27.4% of their frequencies, counting none as over 100%, where we trust this perturbation theory only up to 8%. Without four-phonon scattering, whose calculated rates are unsure once they are so high, the mean width would be 13.3%. The solution itself came to 0.29 W/(m K), as a mean over directions. That and the figures below may be far off, and count as no values. In our tests, crystals that were too anharmonic mostly came out at 0.4 to 0.9 times their measured conductivities, but CuI at 4 times. The force constants were fitted to the forces in 178 randomly displaced supercells, with Born charges found by perturbation theory with r²SCAN.", "By direction, the solution came to 0.29 W/(m K) along a, 0.30 along b and 0.30 along c, and its principal values are 0.28, 0.30 and 0.30. The lowest lies 17° from the normal to b and c.", "The heat capacity is 1.70 MJ/(m³ K). In displacements as large as classical thermal motion's, the cubic forces are 32% of the harmonic ones. The strongest bonds set that figure, which says little of a loosely held atom. Over all the modes, most of which carry little heat, the phonons' widths are on average 27.4% of their frequencies, and would be 13.3% without four-phonon scattering. Four-phonon collisions make 53% of the scattering of those that carry the heat.", "Half of the heat is carried by phonons below 24 cm⁻¹, and nine tenths below 244, in a spectrum that reaches 529 and whose widest gap runs from 319 to 414. Half is carried by free paths of over 0.93 nm, in modes that hold 0.84% of the heat capacity. Half is carried by phonons that are faster than 1.1 km/s, and half by those that live longer than 0.97 ps. These medians follow whichever modes still carry the heat, so more scattering can raise them.", "By frequency, in steps of 50 cm⁻¹ from zero, the shares of the heat are 74, 10, 3, 2, 2, 1, 0, 0 and 4%, with 4% above 450. By branch, counted from the lowest at each wavevector, the first 6 carry 29, 16, 8, 14, 5 and 4%, and the other 18 together 25%.", "These are the 8 modes with the largest shares of the heat on this mesh of 1,458 wavevectors, each with its number of equivalent wavevectors, its frequency, speed and lifetime, and their joint share: branch 1 at q = (0, 1/9, 0), ×2, 6 cm⁻¹, 1.2 km/s, 39 ps, 4.2%; branch 1 at q = (1/9, 0, −1/9), ×2, 8 cm⁻¹, 1.6 km/s, 18 ps, 3.6%; branch 1 at q = (1/9, 0, 0), ×2, 6 cm⁻¹, 1.2 km/s, 24 ps, 3.0%; branch 1 at q = (1/9, 1/9, 0), ×4, 10 cm⁻¹, 1.6 km/s, 7.6 ps, 2.6%; branch 4 at q = (1/9, 0, 0), ×2, 21 cm⁻¹, 3.6 km/s, 2.4 ps, 2.6%; branch 1 at q = (0, 0, 1/9), ×2, 10 cm⁻¹, 1.5 km/s, 12 ps, 2.3%; branch 4 at q = (1/9, 0, −1/9), ×2, 21 cm⁻¹, 3.0 km/s, 2.7 ps, 2.1%; branch 1 at q = (1/9, 1/9, −1/9), ×4, 10 cm⁻¹, 1.6 km/s, 6.2 ps, 2.0%. The modes nearest Γ also stand for the longer waves that the mesh misses, so their shares, and those of the lowest frequencies, depend on the mesh. The four-phonon rates are sampled at random, so the lifetime and share of a mode that is scattered mostly that way can be far off.", "It would be 42% higher without four-phonon scattering, the same with one isotope of each element, and the same by relaxation times, which treat every collision as resisting the flow. Tunnelling between modes gives 77% of it, or 0.22 W/(m K), which is left out of the shares of the heat above. Our own correction for the longest sound waves, which phono3py's mesh samples poorly, gives 3% of the conductivity. In grains of 100 nm, whose walls scatter every phonon, it is 0.29 W/(m K), or 100% as much. Of the heat in those grains, tunnelling aside, half is carried below 25 cm⁻¹ and nine tenths below 254, and the lowest three branches carry 50%. With the bulk crystal's tunnelling, the conductivity within such a grain is 0.29 W/(m K) along a, 0.29 along b and 0.29 along c. Tunnelling isn't calculated again for the mean values without four-phonon scattering, with one isotope of each element and in grains, but is held at 0.22 W/(m K).", "By the fitted force constants, the lowest optical mode at Γ is 17 cm⁻¹, moving the atoms mostly along b, with 55% of its kinetic energy on Hg and 31% on Ag; and the lowest mode of the waves that double the cell, at q = (0, 0, 1/2), is 18 cm⁻¹, moving the atoms mostly along b, with 71% of its kinetic energy on Hg and 18% on Ag. Under 40 cm⁻¹ the fit can be off by tens of cm⁻¹, and can hide a weak instability.", "At 600 K its phonons are strongly damped. Heat then also shifts their frequencies, which is left out, and can change the value by a third or more.", "A separate calculation of its harmonic spectrum, by frozen waves, found no imaginary mode at its own wavevectors."]}, "run_times": {"this_property": ["Drawing of randomly displaced supercells: 2 s on 4 vCPUs (AMD EPYC).", "r²SCAN+rVV10 single point, 148 runs: from 7 s (32 atoms, 2×2×2 k-mesh) to 23 s (40 atoms, 12 k-points) on 16 vCPUs, summing to 30 min.", "r²SCAN+rVV10 single point, 34 runs (24 atoms): from 16 s (9 k-points) to 27 s (12 k-points) on 4 vCPUs (AMD EPYC), summing to 13 min.", "r²SCAN DFPT permittivity and Born charges with their ground state (8 atoms, 200 k-points, 600-point k-mesh for the density and further k-points of its own for the field's response): 2.4 min on 16 vCPUs (AMD EPYC).", "phono3py and FourPhonon, phonon Boltzmann transport with three-phonon scattering and randomly sampled four-phonon processes, after a fit of force constants to given forces (8 atoms, 1,458 three-phonon q-points): 7.3 min on 16 vCPUs (AMD EPYC).", "Together these used 12 vCPU-hours."]}}